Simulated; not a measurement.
{"formula": "Al4SnO7", "space_group": "Pmn2_1", "property": "point defect", "of": {"defect": "interstitial O"}, "method": {"name": "HSE06 supercell at one k-point, with the atoms held where r²SCAN left them after a search in PBEsol, and corrected for its size", "program": "VASP 6.6.1, with our DFT code for the band gap and the permittivities, and pydefect 0.10.1 for the correction"}, "notes": ["Charges from +2 to −2 were calculated, in a supercell of 96 atoms whose images lie 10.4 Å apart. There, at one mean-value k-point, away from Γ, VASP relaxed 16 defect structures with PBEsol, and then, with r²SCAN, the best at each charge that the defect held. A relaxation stops, often at its first step in the second functional, once it is predicted to gain under 4 meV more in the first or 8 meV in the second, and that gain is counted. One that runs out of steps may have up to 50 meV left. The size correction (after Kumagai and Oba) uses a static permittivity of 5.7 to 8.5 by axis.", "Only its likeliest places were calculated, so a lower one may have been missed.", "The remaining notes are on the crystal's structure and ground state.", "The gap in r²SCAN is typically 20 to 30% too narrow, by our tests."], "caution": "Some of these results are doubtful; see the notes after them.", "structure": {"cell": {"a": 12.64, "b": 5.177, "c": 4.966}, "sites": [["Al", "4b", 0.1207, 0.1699, 0], ["Al", "4b", 0.2443, 0.6732, 0.0139], ["Sn", "2a", 0, 0.6663, 0.3401], ["O", "2a", 0, 0.3104, 0.1005], ["O", "4b", 0.1237, 0.8375, 0.0835], ["O", "4b", 0.1479, 0.1957, 0.6646], ["O", "4b", 0.2199, 0.3643, 0.1676]], "relaxed_in": "r²SCAN", "starting_structure": "a calculated one from the Alexandria database"}, "values": {"stable_charges": null, "transition_levels": null}, "ground_state": {"method": "r²SCAN", "program": "our DFT code", "energy_above_hull_meV_per_atom": 110, "magnetic_order": "none"}, "notes_on_the_results": {"notes": ["VASP then ran HSE06 on five of the defect's structures and on the perfect cell, with the atoms held. Those are the states that were stable in r²SCAN or might become so, and the hybrid hasn't tested any other charge. The valence-band top is the perfect cell's highest level, moved by r²SCAN's step from its k-point to the true top, and the gap of 4.7 eV is HSE06's by our DFT code. These values leave out spin–orbit coupling, which narrows the ground state's gap by 0.02 eV.", "Its levels in HSE06 aren't settled, since not every run finished soundly.", "Counting from the valence-band top, the study from r²SCAN's energies, in the same gap, has (0/−2) at 2.27 eV.", "These further numbers aren't settled. By HSE06's own states, at +2, 0, −1 and −2, (0/−2) lies 2.30 eV above the valence-band top."], "on_the_method": {"known_error": "This sort of defect wasn't checked systematically, but donors' levels deeper than 0.1 eV were 0.3 eV from measured ones on average, and anion vacancies' 0.5 eV."}}, "run_times": {"this_property": ["Our DFT code, r²SCAN single point (24 atoms, 32 k-points): 14 s on 4 vCPUs (AMD EPYC).", "Our DFT code, HSE06 single point with band energies (24 atoms, 18 k-points, bands at 1 k-point): 74 s on 16 vCPUs (AMD EPYC).", "Our DFT code, r²SCAN single point with band energies (24 atoms, 64 k-points, bands at 4 k-points): 19 s on 4 vCPUs (AMD EPYC).", "Our DFT code, r²SCAN DFPT Γ-point phonons, permittivity and Born charges with their ground state (24 atoms, 32 k-points, further k-points of its own for the field's response): 62 s on 16 vCPUs (AMD EPYC).", "pydefect, finite-size charge corrections, 18 runs: 2 to 4 s each on 4 vCPUs (AMD EPYC), summing to 50 s.", "Its runs, timed or not, include those on the perfect crystal, and the semilocal search for the defect's structures."]}}